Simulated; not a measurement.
{"formula": "LaPd2Al8", "space_group": "C2/m", "property": "electric field gradients and quadrupole couplings", "method": {"name": "r²SCAN", "program": "our DFT code", "known_error": "In our tests on 74 crystals, 83 quadrupole couplings of various elements lay typically 10% from the measured ones, and within 25% four times in five, though small ones can be far off."}, "notes": ["The gradients are for atoms at rest. Vzz is the tensor's principal value of largest size. A coupling is the size of eQVzz/h, for the isotope's tabulated quadrupole moment Q (Stone, IAEA, INDC(NDS)-0833, 2021). A site's number counts its element's sites in the structure's order.", "The gradient at Pd is what is left of large parts that cancel. In our repeats of gradients over 0.3 × 10²¹ V/m² that passed our other checks, our DFT code's and VASP's sizes differed by over a quarter at 3 of 36 sites of Pd and 12 of 55 of Pt."], "caution": "Some of these results are doubtful; see the notes after them.", "structure": {"cell": {"a": 11.526, "b": 4.433, "c": 9.213, "beta": 123.32}, "sites": [["La", "2a", 0, 0, 0], ["Pd", "4i", 0.1935, 0, 0.7681], ["Al", "4i", 0.0691, 0, 0.417], ["Al", "4i", 0.2946, 0, 0.3685], ["Al", "4i", 0.3394, 0, 0.1039], ["Al", "4i", 0.3761, 0, 0.6994]], "relaxed_in": "r²SCAN", "starting_structure": "a guess, made by putting other elements into another crystal's structure, and relaxing or resizing it with learned potentials"}, "values": {"sites": {"La": {"Vzz_1e21_V_per_m2": 4.02, "asymmetry": 0.09, "isotope": "139La", "quadrupole_coupling_size_MHz": 20.0, "highest_NQR_line_MHz": 4.29}, "Pd": {"Vzz_1e21_V_per_m2": -1.38, "asymmetry": 0.98, "isotope": "105Pd", "quadrupole_coupling_size_MHz": 21.9, "highest_NQR_line_MHz": 5.82}, "Al1": {"Vzz_1e21_V_per_m2": 1.15, "asymmetry": 0.31, "Vzz_axis": "along b", "isotope": "27Al", "quadrupole_coupling_size_MHz": 4.09, "highest_NQR_line_MHz": 1.2}, "Al2": {"Vzz_1e21_V_per_m2": 2.82, "asymmetry": 0.32, "Vzz_axis": "at 79° to its shortest bond (to Pd)", "isotope": "27Al", "quadrupole_coupling_size_MHz": 10.0, "highest_NQR_line_MHz": 2.94}, "Al3": {"Vzz_1e21_V_per_m2": 0.76, "asymmetry": 0.5, "Vzz_axis": "towards a neighbouring Al", "isotope": "27Al", "quadrupole_coupling_size_MHz": 2.69, "highest_NQR_line_MHz": 0.772}, "Al4": {"Vzz_1e21_V_per_m2": -1.27, "asymmetry": 0.29, "Vzz_axis": "at 36° to its shortest bond (to Pd)", "isotope": "27Al", "quadrupole_coupling_size_MHz": 4.49, "highest_NQR_line_MHz": 1.32}}}, "ground_state": {"method": "r²SCAN", "program": "our DFT code", "energy_above_hull_meV_per_atom": 0, "magnetic_order": "none"}, "notes_on_the_results": {"notes": ["At Al3, a coarser mesh of k-points changes the gradient by 6%.", "By Löwdin's projections, Al1's p orbital along the axis of Vzz holds 0.65 electrons, and the two across it 0.74 each on average; Al2's p orbital along the axis of Vzz holds 0.60 electrons, and the two across it 0.78 each on average; Al4's p orbital along the axis of Vzz holds 0.79 electrons, and the two across it 0.70 each on average. These counts move charge from anions to cations, so they compare only between sites with like neighbours, and to about 0.03 electron. In our tests an imbalance of under 0.2 electron followed the gradient poorly.", "At La and Pd, a coarser mesh of k-points may change the gradient by up to a quarter, or by 0.04 × 10²¹ V/m² where it is small.", "Where the asymmetry is near 1, Vzz's sign and axis say little."]}, "run_times": {"this_property": ["Our DFT code, r²SCAN single point with electric field gradients, 2 runs (11 atoms): 9 s (450 k-points) and 18 s (1,080 k-points) on 16 vCPUs (AMD EPYC).", "Our DFT code, r²SCAN single point (11 atoms, 450 k-points): 10 s on 16 vCPUs (AMD EPYC).", "Together these used 9.9 vCPU-minutes."]}}